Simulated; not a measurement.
{"formula": "Hf2ZrZn", "space_group": "P2/m", "property": "orbital make-up of the electronic states", "method": {"name": "r²SCAN, with Löwdin's projections of the states", "program": "our DFT code", "known_error": "In our tests on 61 crystals, our DFT code and VASP agreed within 0.05 eV on a centre and 1 point on a share nine times in ten, but another choice of orbitals often changes a share by 10 to 60% of itself, and typically moves a centre by 0.1 eV, or by 0.3 for an early metal's d and 0.7 for a metal's p."}, "notes": ["Our DFT code projects the states on free atoms' orbitals, made orthogonal by Löwdin's method, and our own script averages over energy, so counts and shares are approximate.", "A shell's centre is the mean energy of the middle 80% of its filled states, over all its element's atoms, and its marks are the means around their 10% and 90% points. Its count includes its share of the bonds, so a formally empty shell has one too.", "In our tests against measurement (in arXiv:1505.05245 and arXiv:2007.11150), r²SCAN put the d states of Zn and Cd 1.6 to 3.2 eV too high.", "Energies are from the Fermi level, and states are counted down to −17 eV. A shell may have gaps between its marks, so its centre is a mean and needn't be a level. Weight in a distant band can pull a mark far out, and the centre too.", "Densities of states are of both spins, and are converged to about 5%, except beside narrow peaks and in dips. Those at the Fermi level are averaged over about 0.1 eV, so beside a steep edge they take in its tail.", "The rest of the states lies in shells that aren't named, such as most elements' outer s, or in no orbital, as between the atoms. Most metals' empty p shells aren't projected on, so their neighbours' counts and shares take in part of that weight.", "These states are calculated without spin–orbit coupling, which would split Hf 5d."], "values": {"filled_shells": {"Hf 5d": {"electrons_per_atom": 3.1, "centre_eV": -1.8, "lower_mark_eV": -3.6, "upper_mark_eV": -0.5}, "Zr 4d": {"electrons_per_atom": 3.4, "centre_eV": -1.63, "lower_mark_eV": -4.5, "upper_mark_eV": -0.3}, "Zn 3d": {"electrons_per_atom": 9.9, "centre_eV": -7.33, "lower_mark_eV": -7.5, "upper_mark_eV": -7.1}}, "states_at_the_fermi_level_per_eV_per_atom": 0.57, "mean_states_per_eV_per_atom_in_ranges_from_the_fermi_level": {"−1.5 to 0 eV": 0.86, "−0.3 to 0 eV": 0.56, "0 to 0.3 eV": 0.6, "0 to 1.5 eV": 1.07}, "shares_at_the_fermi_level_percent": {"Hf 5d": 44, "Zr 4d": 35, "the rest": 21}, "states_at_the_fermi_level_per_eV_per_atom_of_its_element": {"Hf 5d": 0.5, "Zr 4d": 0.78, "Zn 3d": 0.01}}, "structure": {"cell": {"a": 4.976, "b": 3.177, "c": 10.344, "beta": 91.27}, "sites": [["Hf", "2m", 0.2426, 0, 0.3247], ["Hf", "2n", 0.2541, 0.5, 0.5907], ["Zr", "2m", 0.2725, 0, 0.8659], ["Zn", "2n", 0.2175, 0.5, 0.092]], "relaxed_in": "r²SCAN", "starting_structure": "a calculated one from the Alexandria database"}, "ground_state": {"method": "r²SCAN", "program": "our DFT code", "energy_above_hull_meV_per_atom": 34, "magnetic_order": "none"}, "notes_on_the_results": {"notes": ["Within 1.5 eV of the Fermi level the density of states, per eV and atom and averaged over about 0.1 eV, is highest (1.39) at +1.45 eV. Within 1.5 eV of the Fermi level it is lowest (0.53) at −0.10 eV."]}, "run_times": {"this_property": ["Our DFT code, r²SCAN single point with density of states (8 atoms, 308 k-points, 1,911-point k-mesh for the density of states): 86 s on 16 vCPUs (Intel Xeon)."]}}